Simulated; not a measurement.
{"formula": "BaInIO6", "space_group": "P312", "property": "spin–orbit splittings at the band edges", "method": {"name": "r²SCAN with spin–orbit coupling", "program": "dft", "known_error": "In our tests on 11 semiconductors with no atom heavier than tellurium, r²SCAN's split-off energies were typically 5% under the measured ones (in Carrier and Wei, arXiv:cond-mat/0403409), while its gaps are usually too narrow, and its spin splittings have had only one test against measurement (Sakano et al., arXiv:1205.3005)."}, "notes": ["The bands, and so the gap, were made self-consistent with spin–orbit coupling, with no atom moved.", "Coordinates of k are in the reciprocal axes of the conventional cell.", "The remaining notes are on the crystal's structure and ground state.", "The gap in r²SCAN is typically 20 to 30% too narrow, by our tests."], "values": {"r²SCAN_gap_without_the_coupling_eV": 2.99, "r²SCAN_gap_with_the_coupling_eV": 2.99, "valence_top_at": "near k = (0.67, −0.33, 0.25)", "conduction_bottom_at": "Γ", "valence_spin_splitting_meV": 10, "conduction_spin_splitting_meV": 0, "conduction_spin_splitting_coefficient_α_eV_Å": "under 0.05"}, "structure": {"cell": {"a": 5.441, "c": 5.679}, "sites": [["Ba", "1a", 0, 0, 0], ["In", "1d", "1/3", "2/3", 0.5], ["I", "1f", "2/3", "1/3", 0.5], ["O", "6l", 0.397, 0.0377, 0.6928]], "relaxed_in": "r²SCAN", "starting_structure": "a calculated one from the Alexandria database"}, "ground_state": {"method": "r²SCAN", "program": "dft", "energy_above_hull_meV_per_atom": 0, "magnetic_order": "none"}, "notes_on_the_results": {"notes": ["Without the coupling, neither edge is a threefold level that lies clear of the other bands, so no split-off energy is given.", "Spins at the valence edge: the band's two branches lie 9.6 meV apart. The edge is a valley away from the k-points at which time reversal makes them meet, so it has no linear coefficient. Of such points the band comes nearest to the edge at Γ, 44 meV lower, near which its branches part by 2αk, with α of 0.14 eV Å along [0 0 1] and next to nothing across it.", "Spins at the conduction edge: the band's two branches lie within 1 meV of each other. Near Γ they have no splitting that is linear in k, or one with a coefficient under 0.05 eV Å."]}, "run_times": {"this_property": ["r²SCAN+SOC single point with band energies (9 atoms, 81 k-points, with a search for the band edges over many further k-points): 25 s on 16 vCPUs (Intel Xeon)."]}}